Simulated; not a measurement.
{"formula": "CaGeO3", "space_group": "I4_1/a", "property": "point defect", "of": {"defect": "interstitial O"}, "method": {"name": "HSE06 supercell at one k-point, with the atoms held where r²SCAN left them after a search in PBEsol, and corrected for its size", "program": "VASP 6.6.1, with our DFT code for the band gap and the permittivities, and pydefect 0.10.1 for the correction"}, "notes": ["Charges from +2 to −2 were calculated, in a supercell of 80 atoms whose images lie 10.8 Å apart. There, at one mean-value k-point, away from Γ, VASP relaxed 16 defect structures with PBEsol, and then, with r²SCAN, the best at each charge that the defect held. A relaxation stops, often at its first step in the second functional, once it is predicted to gain under 4 meV more in the first or 8 meV in the second, and that gain is counted. One that runs out of steps may have up to 50 meV left. The size correction (after Kumagai and Oba) uses a static permittivity of 10.0 to 10.4 by axis.", "Each charge's spin was chosen at a k-point that splits degenerate levels, and in PBEsol unless another came close there, so a higher one may be the true one. Only its likeliest places were calculated, so a lower one may have been missed. Only the nearest neighbours are listed, so longer bonds may be left out.", "The remaining notes are on the crystal's structure and ground state.", "The measured crystal that matches it was made under high pressure, and may be only metastable at normal pressure.", "The gap in r²SCAN is typically 20 to 30% too narrow, by our tests."], "caution": "Some of these results are doubtful; see the notes after them.", "values": {"host_band_gap_eV": 4.58, "stable_charges": [2, 1, 0, -2], "transition_levels": [{"charges": "+2/+1", "above_valence_band_eV": 0.23, "below_conduction_band_eV": 4.34}, {"charges": "+1/0", "above_valence_band_eV": 1.18, "below_conduction_band_eV": 3.4}, {"charges": "0/-2", "above_valence_band_eV": 3.17, "below_conduction_band_eV": 1.4}]}, "structure": {"origin_choice": 2, "cell": {"a": 12.519, "c": 12.363}, "sites": [["Ca", "8c", 0, 0, 0], ["Ca", "8e", 0, 0.25, 0.373], ["Ca", "16f", 0.1244, 0.0034, 0.2473], ["Ge", "4a", 0, 0.25, 0.125], ["Ge", "4b", 0, 0.25, 0.625], ["Ge", "8d", 0, 0, 0.5], ["Ge", "16f", 0.1266, 0.0148, 0.7429], ["O", "16f", 0.0305, 0.0666, 0.8292], ["O", "16f", 0.0406, 0.1468, 0.5346], ["O", "16f", 0.0423, 0.4569, 0.3606], ["O", "16f", 0.0677, 0.3332, 0.0331], ["O", "16f", 0.1391, 0.4739, 0.5563], ["O", "16f", 0.1717, 0.0384, 0.0503]], "relaxed_in": "r²SCAN", "starting_structure": "a measured one from the Crystallography Open Database"}, "ground_state": {"method": "r²SCAN", "program": "our DFT code", "energy_above_hull_meV_per_atom": 0, "magnetic_order": "none"}, "notes_on_the_results": {"notes": ["VASP then ran HSE06 on five of the defect's structures and on the perfect cell, with the atoms held. Those are the states that were stable in r²SCAN or might become so, and the hybrid hasn't tested any other charge. The valence-band top is the perfect cell's highest level, moved by r²SCAN's step from its k-point to the true top, and the gap of 4.6 eV is HSE06's by our DFT code.", "As the Fermi level rises through the gap, the defect's charge goes from +2 to +1, then 0, then −2. (+2/+1) lies 0.23 eV above the valence-band top and 4.34 eV below the conduction-band bottom. (+1/0) lies 1.18 eV above the valence-band top and 3.40 eV below the conduction-band bottom. (0/−2) lies 3.17 eV above the valence-band top and 1.40 eV below the conduction-band bottom. It takes more than one electron at once (negative U), and there the charge −1 lies 0.37 eV higher.", "Counting from the valence-band top, the study from r²SCAN's energies, in the same gap, has (+2/+1) at 0.08 eV; (+1/0) at 1.29 eV; (0/−2) at 3.07 eV.", "At a charge of −2, it has 2 Ge at 1.83 Å and 2 Ca at 2.35 to 2.50 Å, and one O atom has moved 1.0 Å away from it. At a charge of 0, it has 1 O at 1.46 Å. At a charge of +1, with one unpaired electron and 85% of the atoms' spin on two O, it has 1 O at 1.37 Å. At a charge of +2, it has 2 O at 1.43 to 1.53 Å.", "At a charge of +1, HSE06 leaves a force of 2.5 eV/Å, net of any in the perfect cell, on an atom, so that state might gain up to some tenths of an eV by relaxing.", "That near the valence-band top, and at so high a charge, (+2/+1) may not lie in the gap at all, given the error of the correction for the cell's size.", "In the study in r²SCAN, the last hole at a charge of +2 is bound hardly more deeply, if at all, than one that traps itself in the perfect crystal, which gains 0.90 eV with its self-interaction avoided. So it may belong or pass to the host, and that charge may not be stable. HSE06 often makes so wide a gap too narrow, by a few tenths of an eV or, in the widest, by over 2 eV, so levels may lie further from one edge or both than is given, and one just inside the true gap may be missed."], "on_the_method": {"known_error": "This sort of defect wasn't checked systematically, but donors' levels deeper than 0.1 eV were 0.3 eV from measured ones on average, and anion vacancies' 0.5 eV."}}, "run_times": {"this_property": ["Our DFT code, r²SCAN single point (80 atoms, 16 k-points): 16 s on 16 vCPUs (AMD EPYC).", "Our DFT code, HSE06 single point (80 atoms, 4 k-points): 3.2 min on 32 vCPUs (AMD EPYC).", "Our DFT code, r²SCAN single point with band energies (80 atoms, 3×3×3 k-mesh, bands at 4 k-points): 24 s on 16 vCPUs (AMD EPYC).", "Our DFT code, r²SCAN DFPT Γ-point phonons, permittivity and Born charges with their ground state (80 atoms, 16 k-points, further k-points of its own for the field's response): 5.7 min on 16 vCPUs (AMD EPYC).", "pydefect, finite-size charge corrections, 19 runs: 2 to 4 s each on 4 vCPUs, summing to 42 s.", "Its runs, timed or not, include those on the perfect crystal, and the semilocal search for the defect's structures."]}}